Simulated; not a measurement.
{"material": "amorphous SiO₂/largely crystalline HfO₂ with an oxide layer of 50% Ge and 50% La", "family": "dipole layers between amorphous silica and largely crystalline hafnia", "design": {"dopant": "Ge", "codopant": "La", "share": 50}, "added_cations_1e14_per_cm2": {"Ge": 3.63, "La": 3.63}, "method": "Learned potentials made this structure. NEP89 quenched the two films, and PET-MAD relaxed them, and then, with every mass set to 25 u, melted the middle of the stack at 5000 K, held it at 3200 K for 4.5 ps, cooled it to 1400 K in 9 ps and then to 100 K, and relaxed it. r²SCAN at 500 eV (PAW, Γ point, dipole correction) then relaxed it for up to 12 steps, towards 0.12 eV/Å. Atoms tagged 0 stayed where the potentials put them, and those tagged 2 moved as one body. The undoped stacks' and crystalline oxides' values were calculated beforehand in the DFT code, with the same PAW files. A threshold shift is the vacuum step of a blank, which is the same stack with a layer of HfO₂, less this stack's.", "check_against_measurements": "This method missed its check: for six elements, differences between mean shifts were 0.32 V off, where 0.25 was allowed and predicting no change gives 0.44. That supports a large change's direction, and not its size. The other quantities are unchecked. No measured shift was compared for Ge.", "limits": "There is no silicon channel, gate metal or fixed charge, and the layer was put at the interface by hand. The potentials have no explicit long-range electrostatics. PET-MAD's energies favour large dipoles more than r²SCAN's do, so it probably exaggerates differences between layers. The slab's free faces can set its gap. The melt's height is fixed by an assumed volume for each oxide, which the added thickness mostly repeats.", "note": "This is one small glass. Its step scatters from glass to glass by 0.6 to 1.2 V, depending on the layer, so only the mean of many is a prediction. A state's shares are as the DFT code divides it among the atoms, and another division would give other shares.", "zero_of_the_shifts": "The blank only adds HfO₂ to HfO₂, which should shift nothing, yet its vacuum step lies 0.26 ± 0.05 V from that of the stack with no layer, for an unknown cause. So the zero of these shifts is unsure by about that much, and those from the blank were mostly more negative than the measured ones.", "threshold_shift_of_all_cells_V": {"mean": -0.325, "standard_error": 0.071, "cells": 128, "mean_from_the_stack_with_no_layer": -0.06}, "r2SCAN": {"vacuum_step_hafnia_less_silica_eV": -0.539, "slab_gap_eV": 3.891, "highest_filled_state_shares": {"O": 0.95, "Si": 0.0, "Hf": 0.05, "La": 0.0, "Ge": 0.0}, "lowest_empty_state_shares": {"O": 0.5, "Si": 0.02, "Hf": 0.38, "La": 0.03, "Ge": 0.06}, "threshold_shift_V": -1.105, "largest_force_left_eV_per_angstrom": 0.061, "dopants": {"Ge": {"effective_coordination_number": 3.95, "oxygen_bond_angstrom": 1.759, "share_of_its_oxygens_on_Si": 0.36, "share_of_its_oxygens_on_Hf": 0.57}, "La": {"effective_coordination_number": 5.05, "oxygen_bond_angstrom": 2.41, "share_of_its_oxygens_on_Si": 0.44, "share_of_its_oxygens_on_Hf": 0.56}}, "Si_O_Si_bridges": 41, "oxygens_on_one_Si": 14, "O_O_bonds": 0}, "structure_from_the_learned_potentials": {"cell_angstrom": [10.5, 10.5, 29.0], "elements": "O O O O O O Si Si Si O O O Si O Si Si Si Si O O O O O Si O O O Si O O Si O O O Si O O O Si O O Si O O O O O Si Si O Si O O O O O Si O O Si O Si O Si Si Si O O Si O O O O Hf Hf O Hf Hf O O Hf O O O Hf O O O O O O O Hf O Hf O O O O O Hf Hf O O O Hf Hf Hf O Hf O Hf O O O Hf O Hf O O O O O Hf O O O O O Hf O O Hf O Hf O O O Hf O O Hf Hf O O La La O Ge O Ge O La O O O O O Ge Ge O O O O O La", "tags": "1100110000001101000110000111010110110110110000010000101110000101010101111222211212222121212221212122212221121111211212122121111222121111111122121111111111111111111111", "positions_angstrom": [[0.963, 4.46, 11.208], [3.302, 5.622, 10.648], [2.245, 6.961, 5.825], [9.739, 0.756, 5.039], [2.897, 0.275, 10.0], [7.747, 9.957, 9.292], [4.377, 3.445, 6.607], [8.325, 4.834, 6.387], [2.793, 5.748, 6.754], [3.972, 4.904, 5.974], [1.731, 2.239, 8.677], [9.006, 8.667, 5.366], [6.278, 2.904, 13.722], [3.564, 9.594, 12.321], [6.05, 4.673, 8.615], [8.043, 0.317, 13.062], [5.438, 9.182, 6.443], [8.047, 7.608, 6.164], [8.058, 1.578, 6.81], [3.1, 2.942, 10.715], [3.451, 7.53, 13.854], [2.16, 9.079, 7.576], [0.265, 2.458, 6.615], [9.608, 6.411, 8.398], [4.755, 3.789, 8.167], [6.95, 4.141, 9.867], [9.079, 8.547, 11.582], [3.841, 9.684, 10.711], [3.973, 8.956, 5.768], [6.336, 3.825, 12.419], [6.451, 1.424, 6.687], [2.65, 9.689, 14.984], [2.936, 4.245, 12.952], [10.213, 9.863, 7.246], [10.089, 5.342, 11.34], [0.964, 1.555, 11.247], [1.187, 9.284, 5.168], [5.5, 6.106, 9.222], [3.294, 3.24, 14.182], [9.506, 5.06, 7.5], [9.604, 6.022, 9.954], [2.604, 4.344, 11.352], [5.422, 9.258, 8.086], [1.712, 4.614, 7.225], [3.032, 2.526, 6.493], [6.487, 8.022, 6.037], [5.645, 2.652, 5.975], [3.989, 6.609, 9.531], [9.346, 2.083, 5.949], [3.34, 6.514, 8.066], [2.411, 8.58, 6.04], [6.914, 4.845, 7.234], [7.347, 1.737, 13.536], [8.411, 7.38, 7.772], [0.173, 9.572, 9.65], [10.379, 6.362, 12.533], [2.127, 1.722, 10.164], [0.404, 7.352, 8.169], [8.251, 6.157, 5.45], [1.647, 2.975, 7.248], [6.047, 0.08, 5.884], [2.643, 8.906, 13.561], [5.942, 1.275, 8.22], [7.266, 4.686, 11.394], [10.173, 9.781, 5.625], [6.176, 10.345, 9.053], [8.738, 3.546, 5.465], [5.375, 10.221, 10.471], [0.667, 8.96, 8.19], [6.991, 6.212, 11.71], [3.846, 8.11, 10.19], [6.732, 3.7, 15.12], [1.955, 2.432, 14.655], [2.048, 4.484, 22.429], [9.046, 4.478, 22.435], [0.297, 0.343, 22.137], [0.302, 7.068, 23.53], [8.537, 3.89, 16.277], [5.665, 4.368, 20.385], [7.3, 5.593, 22.15], [7.329, 8.732, 19.716], [7.3, 0.344, 22.144], [5.551, 5.924, 23.961], [0.281, 3.064, 21.946], [3.798, 1.815, 23.53], [1.824, 5.901, 16.574], [2.047, 0.675, 23.947], [3.543, 4.05, 15.592], [5.545, 3.112, 23.915], [7.106, 9.842, 15.965], [2.057, 8.368, 23.893], [3.816, 8.317, 21.942], [0.293, 1.816, 23.529], [4.709, 9.554, 17.512], [3.807, 7.07, 23.53], [10.0, 4.439, 17.803], [9.052, 8.365, 23.907], [5.559, 9.483, 20.246], [2.053, 5.928, 23.953], [2.04, 3.114, 23.896], [5.552, 9.729, 22.426], [7.769, 7.918, 15.844], [9.048, 0.67, 23.955], [3.801, 0.344, 22.135], [5.557, 8.366, 23.905], [7.188, 2.993, 19.871], [1.279, 4.098, 16.346], [5.551, 4.479, 22.438], [6.948, 6.675, 19.523], [0.382, 8.851, 19.371], [5.66, 1.838, 19.9], [5.169, 5.794, 19.024], [5.543, 0.669, 23.953], [9.089, 9.496, 20.26], [2.016, 3.856, 20.256], [7.296, 1.816, 23.537], [5.373, 1.684, 16.781], [9.048, 9.729, 22.428], [5.284, 5.756, 17.065], [9.055, 5.922, 23.959], [3.806, 3.065, 21.949], [3.947, 7.285, 19.042], [3.804, 5.592, 22.145], [5.25, 3.717, 16.733], [3.2, 0.887, 19.037], [4.143, 3.893, 18.396], [8.758, 1.926, 16.699], [9.039, 3.113, 23.913], [7.294, 3.062, 21.952], [2.05, 9.734, 22.422], [8.176, 8.094, 17.926], [0.298, 5.59, 22.144], [3.697, 9.274, 19.392], [9.103, 1.986, 19.447], [0.203, 3.417, 19.53], [10.347, 6.992, 19.157], [8.992, 4.506, 20.18], [8.306, 5.928, 16.544], [3.792, 2.579, 19.867], [2.058, 8.938, 17.954], [0.296, 8.315, 21.944], [7.304, 7.07, 23.537], [8.748, 6.071, 18.547], [7.306, 8.314, 21.947], [6.1, 7.39, 15.026], [2.095, 0.483, 16.878], [3.551, 7.378, 16.27], [10.348, 10.358, 17.965], [9.099, 9.881, 10.438], [8.646, 0.729, 11.505], [10.051, 8.036, 12.961], [4.71, 2.469, 13.916], [5.769, 7.792, 12.834], [7.075, 3.879, 17.985], [1.961, 9.481, 20.39], [7.322, 0.152, 18.463], [9.155, 7.964, 14.439], [8.88, 4.281, 11.729], [6.055, 0.109, 17.088], [8.934, 0.867, 18.051], [6.986, 9.647, 13.068], [1.122, 8.795, 12.982], [10.161, 3.893, 15.123], [1.275, 2.692, 17.832], [9.451, 0.328, 13.859], [10.425, 2.202, 13.09]]}, "structure_after_r2SCAN": {"cell_angstrom": [10.5, 10.5, 29.0], "elements": "O O O O O O Si Si Si O O O Si O Si Si Si Si O O O O O Si O O O Si O O Si O O O Si O O O Si O O Si O O O O O Si Si O Si O O O O O Si O O Si O Si O Si Si Si O O Si O O O O Hf Hf O Hf Hf O O Hf O O O Hf O O O O O O O Hf O Hf O O O O O Hf Hf O O O Hf Hf Hf O Hf O Hf O O O Hf O Hf O O O O O Hf O O O O O Hf O O Hf O Hf O O O Hf O O Hf Hf O O La La O Ge O Ge O La O O O O O Ge Ge O O O O O La", "tags": "1100110000001101000110000111010110110110110000010000101110000101010101111222211212222121212221212122212221121111211212122121111222121111111122121111111111111111111111", "positions_angstrom": [[1.024, 4.378, 11.058], [3.334, 5.613, 10.615], [2.245, 6.961, 5.825], [9.739, 0.756, 5.039], [3.012, 0.269, 9.854], [7.789, 9.941, 9.2], [4.377, 3.445, 6.607], [8.325, 4.834, 6.387], [2.793, 5.748, 6.754], [3.972, 4.904, 5.974], [1.731, 2.239, 8.677], [9.006, 8.667, 5.366], [6.308, 2.768, 13.544], [3.61, 9.648, 12.219], [6.05, 4.673, 8.615], [8.087, 0.198, 12.967], [5.438, 9.182, 6.443], [8.047, 7.608, 6.164], [8.058, 1.578, 6.81], [3.215, 2.918, 10.617], [3.488, 7.458, 13.589], [2.16, 9.079, 7.576], [0.265, 2.458, 6.615], [9.608, 6.411, 8.398], [4.755, 3.789, 8.167], [7.03, 4.097, 9.764], [9.133, 8.433, 11.408], [3.916, 9.694, 10.632], [3.973, 8.956, 5.768], [6.392, 3.613, 12.196], [6.451, 1.424, 6.687], [2.679, 9.578, 14.789], [2.963, 4.183, 12.849], [10.213, 9.863, 7.246], [10.151, 5.24, 11.26], [1.119, 1.483, 11.218], [1.187, 9.284, 5.168], [5.525, 6.101, 9.232], [3.328, 3.104, 14.01], [9.506, 5.06, 7.5], [9.613, 5.972, 9.928], [2.653, 4.293, 11.255], [5.422, 9.258, 8.086], [1.712, 4.614, 7.225], [3.032, 2.526, 6.493], [6.487, 8.022, 6.037], [5.645, 2.652, 5.975], [4.01, 6.606, 9.512], [9.346, 2.083, 5.949], [3.34, 6.514, 8.066], [2.411, 8.58, 6.04], [6.914, 4.845, 7.234], [7.369, 1.587, 13.467], [8.411, 7.38, 7.772], [0.229, 9.608, 9.628], [10.464, 6.261, 12.44], [2.235, 1.691, 10.109], [0.404, 7.352, 8.169], [8.251, 6.157, 5.45], [1.647, 2.975, 7.248], [6.047, 0.08, 5.884], [2.684, 8.842, 13.353], [5.942, 1.275, 8.22], [7.362, 4.555, 11.306], [10.173, 9.781, 5.625], [6.22, 10.342, 9.024], [8.738, 3.546, 5.465], [5.458, 10.208, 10.452], [0.667, 8.96, 8.19], [7.111, 6.063, 11.69], [3.906, 8.104, 10.158], [6.776, 3.678, 14.852], [2.004, 2.272, 14.452], [2.178, 4.527, 22.088], [9.175, 4.521, 22.094], [0.426, 0.385, 21.796], [0.432, 7.11, 23.189], [8.6, 3.891, 15.98], [5.84, 4.401, 20.059], [7.43, 5.636, 21.809], [7.456, 8.751, 19.402], [7.43, 0.387, 21.803], [5.681, 5.966, 23.62], [0.411, 3.107, 21.605], [3.928, 1.857, 23.189], [1.873, 5.882, 16.267], [2.176, 0.717, 23.606], [3.565, 3.924, 15.403], [5.675, 3.155, 23.573], [7.218, 9.847, 15.673], [2.187, 8.41, 23.552], [3.946, 8.359, 21.6], [0.423, 1.858, 23.188], [4.844, 9.518, 17.236], [3.936, 7.112, 23.188], [10.099, 4.436, 17.48], [9.182, 8.408, 23.566], [5.689, 9.504, 19.924], [2.182, 5.97, 23.612], [2.17, 3.157, 23.555], [5.682, 9.772, 22.084], [7.863, 7.907, 15.598], [9.178, 0.712, 23.614], [3.931, 0.387, 21.794], [5.686, 8.408, 23.564], [7.298, 2.985, 19.55], [1.317, 4.098, 16.076], [5.681, 4.521, 22.096], [7.059, 6.703, 19.168], [0.505, 8.837, 19.057], [5.76, 1.855, 19.623], [5.284, 5.801, 18.715], [5.673, 0.712, 23.611], [9.215, 9.517, 19.929], [2.14, 3.874, 19.932], [7.426, 1.858, 23.196], [5.455, 1.656, 16.486], [9.177, 9.771, 22.086], [5.339, 5.728, 16.765], [9.185, 5.965, 23.618], [3.936, 3.108, 21.607], [4.045, 7.269, 18.753], [3.934, 5.634, 21.804], [5.324, 3.691, 16.473], [3.338, 0.867, 18.71], [4.26, 3.882, 18.139], [8.879, 1.932, 16.399], [9.169, 3.155, 23.571], [7.424, 3.105, 21.61], [2.18, 9.776, 22.08], [8.352, 8.116, 17.627], [0.428, 5.633, 21.803], [3.821, 9.255, 19.117], [9.236, 1.99, 19.142], [0.32, 3.432, 19.231], [10.497, 6.966, 18.852], [9.098, 4.527, 19.848], [8.371, 5.916, 16.268], [3.888, 2.551, 19.567], [2.183, 8.903, 17.669], [0.426, 8.358, 21.603], [7.434, 7.112, 23.195], [8.884, 6.078, 18.251], [7.436, 8.356, 21.605], [6.174, 7.376, 14.809], [2.198, 0.487, 16.612], [3.588, 7.391, 16.049], [10.471, 10.358, 17.661], [9.126, 9.839, 10.364], [8.688, 0.68, 11.42], [10.134, 7.956, 12.777], [4.737, 2.338, 13.713], [5.79, 7.678, 12.642], [7.166, 3.844, 17.662], [2.067, 9.531, 20.061], [7.438, 0.176, 18.166], [9.314, 7.911, 14.283], [8.97, 4.143, 11.632], [6.163, 0.098, 16.799], [9.059, 0.868, 17.749], [7.067, 9.507, 12.869], [1.194, 8.727, 12.705], [10.222, 3.881, 14.814], [1.376, 2.686, 17.564], [9.503, 0.188, 13.733], [10.438, 2.093, 12.977]]}, "run_times": ["melt and quench of 2 cells with the learned potential PET-MAD, 64 runs (166 atoms): 2,904 to 7,029 s each on 4 vCPUs (AMD EPYC, Intel Xeon).", "r²SCAN relaxation, 128 runs (166 atoms): 100 to 1,535 s each on 16 vCPUs (AMD EPYC, Intel Xeon).", "HSE06 single point, 4 runs (166 atoms): 404 to 807 s each on 16 vCPUs (AMD EPYC, Intel Xeon)."]}